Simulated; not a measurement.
{"formula": "Ag2GeO3", "space_group": "P2_12_12_1", "property": "vacancy", "of": {"defect": "O vacancy", "site": ["O", "4a", 0.1516, 0.9154, 0.959], "charge": 0}, "method": {"name": "r²SCAN supercell, relaxed in a fixed cell", "program": "dft", "known_error": "In 25 pure metals the vacancy's energy was 0.3 eV from the measured one on average and up to 1.1 eV off, and O's in twelve oxides 0.8 eV and up to 1.9; no alloy or metallic compound was checked, and of magnetic compounds only two oxides, whose O vacancies were 0.3 and 0.9 eV too high."}, "notes": ["It is in a supercell of 96 atoms that repeats every 11.6 Å.", "In the compound the chemical potential of O is at most its element's, and wherever it is lower, the vacancy costs less by as much.", "Only the neutral defect was calculated, though in a crystal with a gap a charged one may cost less.", "An element's sites are numbered in the order in which the structure lists them.", "The remaining notes are on the crystal's structure and ground state.", "r²SCAN puts Cu's and Ag's filled d levels too high, so such a compound's gap is typically 0.8 to 1.5 eV too narrow, and can close."], "values": {"formation_energy_with_its_atom_put_in_its_element_eV": 2.13, "the_same_with_no_atom_moved_eV": 3.03, "element_as": "O₂ molecules", "change_of_net_moment_muB": 0.0}, "structure": {"cell": {"a": 4.655, "b": 6.985, "c": 10.569}, "sites": [["Ag", "4a", 0.0174, 0.1039, 0.2729], ["Ag", "4a", 0.0905, 0.1292, 0.6245], ["Ge", "4a", 0.019, 0.6319, 0.5646], ["O", "4a", 0.1516, 0.9154, 0.959], ["O", "4a", 0.1945, 0.6436, 0.7107], ["O", "4a", 0.2279, 0.3282, 0.9404]], "relaxed_in": "r²SCAN", "starting_structure": "a calculated one from the Materials Project"}, "ground_state": {"method": "r²SCAN", "program": "dft", "energy_above_hull_meV_per_atom": 15, "magnetic_order": "none"}, "notes_on_the_results": {"notes": ["Of the sites that DFT relaxed, the cheapest is O1.", "Relaxing moves the nearest atom, Ge, by 0.22 Å inwards. The distances that shorten by 0.4 Å or more, to under 3.6 Å, are 1 Ag–Ge from 3.36 to 2.49 Å, 1 Ag–Ag from 3.74 to 2.95 Å and 1 Ag–Ag from 3.90 to 2.97 Å. One further Ag atom moves by 1.0 Å.", "The crystal's gap in r²SCAN is 0.43 eV, and the vacancy leaves no level deep in it, and no free electrons or holes. Its filled levels lie in the valence band or near it, so any electrons that it frees lie that low, which doesn't rule out a deep donor.", "A learned potential (PET-OMat) gave DFT its first guesses, and found no other low minimum by pushing the atoms around this vacancy. From the undistorted crystal, DFT reached the same energy. Also relaxed: O2, 0.18 eV higher (its largest move is Ag's 0.51 Å and its shortest new contact is Ag–Ge at 2.60 Å); O3, 1.17 eV higher (its largest move is O's 0.80 Å and its shortest new contact is Ge–Ge at 2.52 Å)."]}, "run_times": {"this_property": ["The learned potential PET-OMat, relaxations of a supercell with a vacancy (95 atoms, 3 defect positions): 86 s on 16 vCPUs (Intel Xeon).", "r²SCAN relaxation in a fixed cell, 7 runs (2×2×2 k-mesh): from 77 s (95 atoms, 6 steps) to 2.2 min (95 atoms, 10 steps) on 16 vCPUs (AMD EPYC), summing to 12 min.", "r²SCAN single point, 16 runs (95 atoms): from 50 s (2×2×2 k-mesh) to 3.3 min (32 k-points) on 16 vCPUs, summing to 26 min.", "r²SCAN single point (24 atoms, 32 k-points): 24 s on 4 vCPUs (AMD EPYC).", "Together these used 10 vCPU-hours.", "Its runs, timed or not, include those on the perfect crystal, but not any shared ones behind its element's energy."]}}